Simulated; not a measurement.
{"formula": "Tl2NpW3O12", "space_group": "R-3m", "property": "electric field gradients and quadrupole couplings", "method": {"name": "r²SCAN+U (U = 1 eV on Np and 3 eV on W)", "program": "dft", "known_error": "In our tests on 74 crystals, none a known magnet or with a U, 83 quadrupole couplings lay typically 10% from the measured ones, but small ones can be far off, and in four salts with nearly degenerate d orbitals Fe's Mössbauer splittings were mostly 1.6 to 3 times too large."}, "notes": ["The gradients are for atoms at rest. Vzz is the tensor's principal value of largest size. A coupling is the size of eQVzz/h, for the isotope's tabulated quadrupole moment Q (Stone, IAEA, INDC(NDS)-0833, 2021). A site's number counts its element's sites in the structure's order.", "Spin–orbit coupling is left out, which can move the gradients at and beside Tl, Np and W. In our tests it moved some heavy elements' by next to nothing, and Bi's in Bi₂Se₃ by over half.", "We haven't compared a gradient at Tl and W with measurement, so the known error doesn't cover it.", "The gradients are those of the magnetic state, whose order, uneven filling of the orbitals or slight distortion can give a site a gradient or an asymmetry that the structure's symmetry forbids. Where it makes a site's atoms differ, the largest is given. An NQR line leaves out the hyperfine field of that order, which would split it.", "The remaining notes are on the crystal's structure and ground state.", "The ground state's moments on neptunium are the spins alone, without the orbital moments that spin–orbit coupling brings. The real moments on neptunium, and their order, may be quite different, or they may vanish.", "With spin–orbit coupling a gap in r²SCAN+U is usually too narrow, so it needn't be nearer the real one than the gap without.", "r²SCAN+U can choose the wrong magnetic order, or give one to a crystal that really has none."], "caution": "Some of these results are doubtful; see the notes after them.", "values": {"sites": {"Tl": {"Vzz_1e21_V_per_m2": 1.92, "asymmetry": 0.0}, "Np": {"Vzz_1e21_V_per_m2": null}, "W": {"Vzz_1e21_V_per_m2": -16.9, "asymmetry": 0.86}, "O1": {"Vzz_1e21_V_per_m2": 3.59, "asymmetry": 0.81, "Vzz_axis": "at right angles to c", "isotope": "17O", "quadrupole_coupling_size_MHz": 2.22, "highest_NQR_line_MHz": 0.607}, "O2": {"Vzz_1e21_V_per_m2": -0.89, "asymmetry": 0.28, "Vzz_axis": "at right angles to c", "isotope": "17O", "quadrupole_coupling_size_MHz": 0.552, "highest_NQR_line_MHz": 0.163}}}, "structure": {"cell": {"a": 7.368, "c": 18.936}, "sites": [["Tl", "6c", 0, 0, 0.3363], ["Np", "3a", 0, 0, 0], ["W", "9d", 0.5, 0, 0.5], ["O", "18h", 0.1202, 0.8798, 0.1785], ["O", "18h", 0.1435, 0.8565, 0.9322]], "relaxed_in": "r²SCAN+U (U = 1 eV on Np and 3 eV on W)", "starting_structure": "a calculated one from the Alexandria database"}, "ground_state": {"method": "r²SCAN+U", "program": "dft", "energy_above_hull_meV_per_atom": 48, "magnetic_order": "antiferromagnetic"}, "notes_on_the_results": {"notes": ["In 10²¹ V/m², Vzz comes out as +5.75 (asymmetry 0.00) at Np. That isn't given as a value, since the f shell may be partly filled, and this calculation can't be relied on for which of its orbitals are filled.", "By Löwdin's projections, O1's p orbital along the axis of Vzz holds 1.59 electrons, and the two across it 1.67 each on average; O2's p orbital along the axis of Vzz holds 1.66 electrons, and the two across it 1.61 each on average. These counts move charge from anions to cations, so they compare only between sites with like neighbours, and to about 0.03 electron. In our tests an imbalance of under 0.2 electron followed the gradient poorly.", "Where the asymmetry is near 1, Vzz's sign and axis say little.", "The remaining notes are on the crystal's structure and ground state.", "The spins lie 7.4 Å or more apart and hardly couple, so they would be paramagnetic at all but the lowest temperatures.", "The electrons with a U may settle in several states, and this is the lowest that a search found in this cell.", "The ground state's band edges weren't searched for again with spin–orbit coupling, so its gap with that may be too wide."]}, "run_times": {"this_property": ["r²SCAN+U single point with electric field gradients (36 atoms, 64 k-points, spin-polarised): 30 s on 16 vCPUs (Intel Xeon).", "r²SCAN+U single point (36 atoms, 64 k-points, spin-polarised): 88 s on 16 vCPUs (Intel Xeon).", "Together these used 31 vCPU-minutes."]}}